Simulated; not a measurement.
{"formula": "Ca2NpTaN5", "space_group": "Cmc2_1", "property": "magnetic ground state among collinear orders", "method": {"name": "r²SCAN", "program": "dft", "known_error": "On compounds of Ce, Yb and the actinides in our tests, it told rightly whether a magnet has a net moment or is an antiferromagnet in 29 of 41, and gave moments to 30 of 43 that have no magnetic order."}, "notes": ["The moments are spins alone, and a site's is that within a sphere whose radius is about 0.4 of its atom's shortest bond.", "A label such as N4 counts that element's sites, in the structure's order.", "The values with spin–orbit coupling rest on a further run, with no atom moved and the spins started along c. All the others leave it out. A small change in an actinide's spin doesn't show that the coupling matters little.", "A partly filled 5f shell has several states in r²SCAN, and a calculation can end in one that is up to 0.1 eV per atom above the lowest, with another gap and another ranking of the magnetic orders.", "The moments on neptunium are the spins alone, without the orbital moment, which opposes the spin and is usually as large or larger. The real moments on neptunium, and their order, may be quite different, or they may vanish.", "r²SCAN puts the filled 5f levels of neptunium too high and the empty ones too low, so the real gap may be much wider than r²SCAN's.", "With spin–orbit coupling a gap in r²SCAN is usually too narrow, so it needn't be nearer the real one than the gap without."], "caution": "Some of these results are doubtful; see the notes after them.", "values": {"magnetic_order": "antiferromagnetic", "kind_of_order_is_decided_in_this_method": true, "net_moment_μB_per_formula_unit": 0.0, "site_moments_μB": {"Np": [1.13, -1.13], "N4": [0.04, -0.04]}, "with_spin_orbit": {"sizes_of_spin_moments_μB": {"Np": 1.01}}, "without_it_on_the_same_k_points": {"sizes_of_spin_moments_μB": {"Np": 1.13}}, "list_of_orders": [{"order": "the ground state's order (spins opposed in all of the Np–Np pairs at 3.45 Å, half at 5.93 Å, none at 6.90 Å and half at 6.92 Å)", "energy_meV_per_magnetic_atom": -17.2}, {"order": "spins opposed in half of the Np–Np pairs at 3.45 Å, 3/4 at 5.93 Å, all at 6.90 Å and 1/4 at 6.92 Å", "energy_meV_per_magnetic_atom": -7.7}, {"order": "spins opposed in none of the Np–Np pairs at 3.45 Å, half at 5.93 Å, none at 6.90 Å and all at 6.92 Å", "energy_meV_per_magnetic_atom": -0.3}, {"order": "spins opposed in none of the Np–Np pairs at 3.45 Å, all at 5.93 Å, none at 6.90 Å and all at 6.92 Å", "energy_meV_per_magnetic_atom": -0.3}, {"order": "parallel spins", "energy_meV_per_magnetic_atom": 0}]}, "structure": {"cell": {"a": 3.45, "b": 13.41, "c": 11.273}, "sites": [["Ca", "4a", 0, 0.082, 0], ["Ca", "4a", 0, 0.1466, 0.3703], ["Np", "4a", 0, 0.2246, 0.6404], ["Ta", "4a", 0, 0.4758, 0.2249], ["N", "4a", 0, 0.0599, 0.6446], ["N", "4a", 0, 0.2672, 0.0209], ["N", "4a", 0, 0.3004, 0.2498], ["N", "4a", 0, 0.383, 0.6692], ["N", "4a", 0, 0.4962, 0.8874]], "relaxed_in": "r²SCAN", "starting_structure": "a calculated one from the Alexandria database"}, "ground_state": {"method": "r²SCAN", "program": "dft", "energy_above_hull_meV_per_atom": 58}, "notes_on_the_results": {"notes": ["By their coarse meshes of k-points, the list's energies can be several meV off.", "Spins are opposed in all of the Np–Np pairs at 3.45 Å. The spins form (110) layers 1.5 to 1.8 Å apart, two up and two down.", "This is the lowest state found from nine collinear starts. The list's distances and energies, per Np, are from rougher runs with fewer k-points, on the structure relaxed from parallel spins. With the full k-points, and relaxed only where that promised a gain, this state lies 17.2 meV per Np below parallel spins. Relaxing this order promised next to no gain, so its structure is the one to which the parallel start relaxed. The list leaves out further states, from −0.2 up.", "The ground state's band edges weren't searched for again with spin–orbit coupling, so its gap with that may be too wide."]}}